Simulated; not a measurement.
{"formula": "SnV3O9", "space_group": "Cc", "property": "electronic permittivity and Born charges", "method": {"name": "HSE06 perturbation theory, with the ions held, on the structure from r²SCAN+U (U = 1 eV on V), in its magnetic order", "program": "dft", "known_error": "In our tests of HSE06 on 15 magnetic insulators, beside four in which it gave no value or didn't finish, the electronic permittivity was typically 6% from the measured one, and no crystal's mean error was much over 10%, except in two compounds of Eu, whose values were 20 and 51% too high."}, "notes": ["The indices and the reflectance, at normal incidence, hold well below the gap and above the vibrations, and the polarisability is by Clausius and Mossotti's relation. A single permittivity is a mean over directions, and the single index and the reflectance follow from the mean electronic permittivity. The principal indices are listed lowest first, and the birefringence is their spread.", "Tensors have x along a and y in the plane of a and b, and a Born tensor is that of the atom at its site's listed position, with a row for each direction of the field. An element's sites are numbered in the structure's order.", "The structure's stability wasn't tested in HSE06.", "The values leave out spin–orbit coupling.", "The remaining notes are on the crystal's structure and ground state.", "r²SCAN+U can choose the wrong magnetic order, or give one to a crystal that really has none.", "A U can give moments to a compound with one d electron that really has none, as it does the metal SrVO₃, and VO₂, whose ions really pair."], "caution": "Some of these results are doubtful; see the notes after them.", "structure": {"cell": {"a": 14.309, "b": 7.105, "c": 10.277, "beta": 126.4}, "sites": [["Sn", "4a", 0, 0.2454, 0], ["V", "4a", 0.127, 0.4051, 0.8166], ["V", "4a", 0.2528, 0.0352, 0.7539], ["V", "4a", 0.3676, 0.3997, 0.6778], ["O", "4a", 0.0189, 0.3616, 0.8359], ["O", "4a", 0.0951, 0.4582, 0.1597], ["O", "4a", 0.1479, 0.0941, 0.0941], ["O", "4a", 0.1921, 0.1821, 0.8156], ["O", "4a", 0.25, 0.4954, 0.504], ["O", "4a", 0.3235, 0.1726, 0.6962], ["O", "4a", 0.35, 0.1086, 0.4078], ["O", "4a", 0.4051, 0.4693, 0.3385], ["O", "4a", 0.4786, 0.3739, 0.6631]], "relaxed_in": "r²SCAN+U (U = 1 eV on V)", "starting_structure": "a calculated one from the Alexandria database"}, "values": {"electronic_permittivity": 3.91, "refractive_index": 1.98, "principal_refractive_indices": [1.931, 1.985, 2.013], "birefringence": 0.082, "reflectance_below_the_gap": 0.108, "electronic_polarisability_Å3_per_formula_unit": 24.7, "electronic_permittivity_tensor": [[3.73, 0, 0.02], [0, 3.94, 0], [0.02, 0, 4.05]], "born_charges_e": [{"site": "Sn", "mean": 5.9, "tensor": [[5.99, 0.53, -1.29], [-1.1, 5.99, -0.81], [1.91, 1.14, 5.73]]}, {"site": "V1", "mean": 3.63, "tensor": [[4.39, -0.3, -0.02], [0.51, 3.25, -1.21], [-1.27, -0.61, 3.24]]}, {"site": "V2", "mean": 4.83, "tensor": [[4.58, -0.13, 0.54], [0.59, 5.62, -0.03], [-0.96, -0.19, 4.3]]}, {"site": "V3", "mean": 4.29, "tensor": [[4.31, 0.95, 0.07], [-0.22, 4.52, 0.53], [-1.18, -0.63, 4.04]]}, {"site": "O1", "mean": -2.18, "tensor": [[-4.1, -0.83, 0.89], [-0.99, -1.35, 0.42], [0.12, -0.05, -1.08]]}, {"site": "O2", "mean": -2.25, "tensor": [[-1.04, -0.02, 0.25], [0.32, -2.27, -1.33], [0.51, -2.14, -3.44]]}, {"site": "O3", "mean": -2.22, "tensor": [[-1.61, 0.68, -0.82], [1.36, -2.55, 2.15], [-1.14, 1.21, -2.5]]}, {"site": "O4", "mean": -1.92, "tensor": [[-2.36, 1.81, 0.47], [1.8, -2.6, -0.44], [1.2, -1.19, -0.81]]}, {"site": "O5", "mean": -1.24, "tensor": [[-0.86, 0.19, -0.72], [0.07, -0.89, 0.31], [-0.48, 0.83, -1.96]]}, {"site": "O6", "mean": -2.4, "tensor": [[-2.62, -2.44, 0.67], [-2.6, -3.71, 0.62], [1.68, 1.92, -0.87]]}, {"site": "O7", "mean": -2.28, "tensor": [[-1.77, -0.98, -1.07], [-1.13, -2.68, -2.13], [-1.06, -1.34, -2.4]]}, {"site": "O8", "mean": -2.11, "tensor": [[-0.91, 0.13, 0.13], [-0.24, -2.06, 1.33], [0.52, 2.12, -3.36]]}, {"site": "O9", "mean": -2.06, "tensor": [[-4.0, 0.65, 0.91], [1.05, -1.28, -0.41], [0.17, 0.13, -0.89]]}]}, "ground_state": {"method": "r²SCAN+U", "program": "dft", "energy_above_hull_meV_per_atom": 38, "magnetic_order": "ferromagnetic", "kind_of_order_is_decided_in_this_method": false}, "notes_on_the_results": {"notes": ["Where the gap without exact exchange is narrow or closed, as it is here, HSE06's electronic permittivity can be far off.", "The remaining notes are on the crystal's structure and ground state.", "The magnetic order is undecided, since the lowest states are too close to rank with confidence."]}, "run_times": {"this_property": ["HSE06 single point (26 atoms, 24 k-points, spin-polarised): 17 min on 16 vCPUs (AMD EPYC).", "HSE06 DFPT permittivity and Born charges with their ground state (26 atoms, 24 k-points, spin-polarised): 1.8 h on 32 vCPUs (AMD EPYC).", "Together these used 61 vCPU-hours."]}}